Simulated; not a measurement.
{"series": "on several surfaces: first Hf(MeCp)₂Me(OMe) binds at X–H and loses Me as CH₄; and in this step H₂O replaces the grafted group's OMe with OH, releasing MeOH", "what_changes": "the surface", "about": "These values are gathered from the members' own records, and the series may have further members that aren't given here. A pair of members is compared in the methods that have both. The methods disagree on it if two put it in opposite orders, each by more than any stated margin, and it's otherwise too close to tell if one is within that margin. Signs are counted likewise. A percentage is null where the mean size is within the margin. Agreement between methods doesn't show that they're right.", "quantities": [{"quantity": "the barrier from the lowest earlier minimum on the surface to the saddle, in eV", "methods_and_checks": ["Plane-wave PAW DFT on slabs in the DFT code, with no zero-point terms. A learned potential proposed the structures, r²SCAN+rVV10 converged them, and any other method is a single point on those. This sort of step missed our check against measurements. Against 4 measured apparent activation energies, of silanes with silica's OH and of water with Al–CH₃, with zero-point terms added, r²SCAN+rVV10 was off by 0.27 eV on average (31% of their mean size), and too low in 2. On the same structures the error was 0.26 eV (30%) in HSE06-D3(BJ), 0.28 eV (33%) in rev-vdW-DF2, 0.48 eV (56%) in RPBE. Of 5 differences over 0.3 eV between those cases, r²SCAN+rVV10 had the right sign in 3, and was off by 0.45 eV (55%) on average. One reference was measured in supercritical CO₂, and one is our slope through two measured rates. No barrier of a metal precursor, or on a nitride, was checked. As a rough test of energies, one molecule's ligand exchanges in r²SCAN+rVV10 released this share of a whole cycle's measured heat, which includes the film's condensation: 72% for Al₂O₃. RPBE has no dispersion term, so can put a state that dispersion binds, as it does a large adsorbed molecule, far too high. The methods' agreement is therefore also counted without it."], "members": [{"member": "hydroxylated monoclinic HfO₂(-111), with 2.3 terminal OH and 2.3 bridging OH per nm²", "note": "Its own record lists a doubt. It counts from the gas bound at another site.", "r²SCAN+rVV10": 1.63, "HSE06-D3(BJ)": 1.63, "rev-vdW-DF2": 1.48, "RPBE": 1.0, "ωB97M-V": 1.79}, {"member": "α-cristobalite SiO₂(101) with 4.9 single silanols per nm²", "note": "Its own record lists a doubt.", "r²SCAN+rVV10": 1.34, "HSE06-D3(BJ)": 1.48, "rev-vdW-DF2": 1.34, "RPBE": 1.65, "ωB97M-V": 1.45}], "agreement": {"margin": 0.03, "all methods but RPBE": {"on_each_member's_sign": {"agree": 2, "disagree": 0}, "on_each_pair's_order": {"agree": 1, "disagree": 0}}, "all methods": {"on_each_member's_sign": {"agree": 2, "disagree": 0}, "on_each_pair's_order": {"agree": 0, "disagree": 1}}, "HSE06-D3(BJ) against r²SCAN+rVV10": {"on_each_member's_sign": {"agree": 2, "disagree": 0}, "on_each_pair's_order": {"agree": 1, "disagree": 0}, "mean_difference": 0.07, "mean_absolute_difference_as_percent_of_the_mean_size": 4.7, "mean_absolute_difference_in_changes_between_members_as_percent_of_their_mean_size": 48.3}, "rev-vdW-DF2 against r²SCAN+rVV10": {"on_each_member's_sign": {"agree": 2, "disagree": 0}, "on_each_pair's_order": {"agree": 1, "disagree": 0}, "mean_difference": -0.075, "mean_absolute_difference_as_percent_of_the_mean_size": 5.1, "mean_absolute_difference_in_changes_between_members_as_percent_of_their_mean_size": 51.7}, "ωB97M-V against r²SCAN+rVV10": {"on_each_member's_sign": {"agree": 2, "disagree": 0}, "on_each_pair's_order": {"agree": 1, "disagree": 0}, "mean_difference": 0.135, "mean_absolute_difference_as_percent_of_the_mean_size": 9.1, "mean_absolute_difference_in_changes_between_members_as_percent_of_their_mean_size": 17.2}, "RPBE against r²SCAN+rVV10": {"on_each_member's_sign": {"agree": 2, "disagree": 0}, "on_each_pair's_order": {"agree": 0, "disagree": 1}, "mean_difference": -0.16, "mean_absolute_difference_as_percent_of_the_mean_size": 31.6, "mean_absolute_difference_in_changes_between_members_as_percent_of_their_mean_size": 324.1}}}, {"quantity": "the largest rise on the whole way from the reactants to the products, any desorption included, in eV", "methods_and_checks": ["Plane-wave PAW DFT on slabs in the DFT code, with no zero-point terms. A learned potential proposed the structures, r²SCAN+rVV10 converged them, and any other method is a single point on those. This sort of step missed our check against measurements. Against 4 measured apparent activation energies, of silanes with silica's OH and of water with Al–CH₃, with zero-point terms added, r²SCAN+rVV10 was off by 0.27 eV on average (31% of their mean size), and too low in 2. On the same structures the error was 0.26 eV (30%) in HSE06-D3(BJ), 0.28 eV (33%) in rev-vdW-DF2, 0.48 eV (56%) in RPBE. Of 5 differences over 0.3 eV between those cases, r²SCAN+rVV10 had the right sign in 3, and was off by 0.45 eV (55%) on average. One reference was measured in supercritical CO₂, and one is our slope through two measured rates. No barrier of a metal precursor, or on a nitride, was checked. As a rough test of energies, one molecule's ligand exchanges in r²SCAN+rVV10 released this share of a whole cycle's measured heat, which includes the film's condensation: 72% for Al₂O₃. RPBE has no dispersion term, so can put a state that dispersion binds, as it does a large adsorbed molecule, far too high. The methods' agreement is therefore also counted without it."], "members": [{"member": "hydroxylated monoclinic HfO₂(-111), with 2.3 terminal OH and 2.3 bridging OH per nm²", "note": "Its own record lists a doubt. It counts from the gas bound at another site.", "r²SCAN+rVV10": 1.63, "HSE06-D3(BJ)": 1.63, "rev-vdW-DF2": 1.48, "RPBE": 1.0, "ωB97M-V": 1.79}, {"member": "α-cristobalite SiO₂(101) with 4.9 single silanols per nm²", "note": "Its own record lists a doubt.", "r²SCAN+rVV10": 1.34, "HSE06-D3(BJ)": 1.48, "rev-vdW-DF2": 1.34, "RPBE": 1.65, "ωB97M-V": 1.45}], "agreement": {"margin": 0.03, "all methods but RPBE": {"on_each_member's_sign": {"agree": 2, "disagree": 0}, "on_each_pair's_order": {"agree": 1, "disagree": 0}}, "all methods": {"on_each_member's_sign": {"agree": 2, "disagree": 0}, "on_each_pair's_order": {"agree": 0, "disagree": 1}}, "HSE06-D3(BJ) against r²SCAN+rVV10": {"on_each_member's_sign": {"agree": 2, "disagree": 0}, "on_each_pair's_order": {"agree": 1, "disagree": 0}, "mean_difference": 0.07, "mean_absolute_difference_as_percent_of_the_mean_size": 4.7, "mean_absolute_difference_in_changes_between_members_as_percent_of_their_mean_size": 48.3}, "rev-vdW-DF2 against r²SCAN+rVV10": {"on_each_member's_sign": {"agree": 2, "disagree": 0}, "on_each_pair's_order": {"agree": 1, "disagree": 0}, "mean_difference": -0.075, "mean_absolute_difference_as_percent_of_the_mean_size": 5.1, "mean_absolute_difference_in_changes_between_members_as_percent_of_their_mean_size": 51.7}, "ωB97M-V against r²SCAN+rVV10": {"on_each_member's_sign": {"agree": 2, "disagree": 0}, "on_each_pair's_order": {"agree": 1, "disagree": 0}, "mean_difference": 0.135, "mean_absolute_difference_as_percent_of_the_mean_size": 9.1, "mean_absolute_difference_in_changes_between_members_as_percent_of_their_mean_size": 17.2}, "RPBE against r²SCAN+rVV10": {"on_each_member's_sign": {"agree": 2, "disagree": 0}, "on_each_pair's_order": {"agree": 0, "disagree": 1}, "mean_difference": -0.16, "mean_absolute_difference_as_percent_of_the_mean_size": 31.6, "mean_absolute_difference_in_changes_between_members_as_percent_of_their_mean_size": 324.1}}}, {"quantity": "the saddle's energy from the gas, in eV", "methods_and_checks": ["Plane-wave PAW DFT on slabs in the DFT code, with no zero-point terms. A learned potential proposed the structures, r²SCAN+rVV10 converged them, and any other method is a single point on those. This sort of step missed our check against measurements. Against 4 measured apparent activation energies, of silanes with silica's OH and of water with Al–CH₃, with zero-point terms added, r²SCAN+rVV10 was off by 0.27 eV on average (31% of their mean size), and too low in 2. On the same structures the error was 0.26 eV (30%) in HSE06-D3(BJ), 0.28 eV (33%) in rev-vdW-DF2, 0.48 eV (56%) in RPBE. Of 5 differences over 0.3 eV between those cases, r²SCAN+rVV10 had the right sign in 3, and was off by 0.45 eV (55%) on average. One reference was measured in supercritical CO₂, and one is our slope through two measured rates. No barrier of a metal precursor, or on a nitride, was checked. As a rough test of energies, one molecule's ligand exchanges in r²SCAN+rVV10 released this share of a whole cycle's measured heat, which includes the film's condensation: 72% for Al₂O₃. RPBE has no dispersion term, so can put a state that dispersion binds, as it does a large adsorbed molecule, far too high. The methods' agreement is therefore also counted without it."], "members": [{"member": "hydroxylated monoclinic HfO₂(-111), with 2.3 terminal OH and 2.3 bridging OH per nm²", "note": "Its own record lists a doubt.", "r²SCAN+rVV10": 0.35, "HSE06-D3(BJ)": 0.46, "rev-vdW-DF2": 0.38, "RPBE": 0.48, "ωB97M-V": 0.52}, {"member": "α-cristobalite SiO₂(101) with 4.9 single silanols per nm²", "note": "Its own record lists a doubt.", "r²SCAN+rVV10": 0.58, "HSE06-D3(BJ)": 0.73, "rev-vdW-DF2": 0.64, "RPBE": 1.28, "ωB97M-V": 0.77}], "agreement": {"margin": 0.03, "all methods but RPBE": {"on_each_member's_sign": {"agree": 2, "disagree": 0}, "on_each_pair's_order": {"agree": 1, "disagree": 0}}, "all methods": {"on_each_member's_sign": {"agree": 2, "disagree": 0}, "on_each_pair's_order": {"agree": 1, "disagree": 0}}, "HSE06-D3(BJ) against r²SCAN+rVV10": {"on_each_member's_sign": {"agree": 2, "disagree": 0}, "on_each_pair's_order": {"agree": 1, "disagree": 0}, "mean_difference": 0.13, "mean_absolute_difference_as_percent_of_the_mean_size": 28.0, "mean_absolute_difference_in_changes_between_members_as_percent_of_their_mean_size": 17.4}, "rev-vdW-DF2 against r²SCAN+rVV10": {"on_each_member's_sign": {"agree": 2, "disagree": 0}, "on_each_pair's_order": {"agree": 1, "disagree": 0}, "mean_difference": 0.045, "mean_absolute_difference_as_percent_of_the_mean_size": 9.7, "mean_absolute_difference_in_changes_between_members_as_percent_of_their_mean_size": 13.0}, "ωB97M-V against r²SCAN+rVV10": {"on_each_member's_sign": {"agree": 2, "disagree": 0}, "on_each_pair's_order": {"agree": 1, "disagree": 0}, "mean_difference": 0.18, "mean_absolute_difference_as_percent_of_the_mean_size": 38.7, "mean_absolute_difference_in_changes_between_members_as_percent_of_their_mean_size": 8.7}, "RPBE against r²SCAN+rVV10": {"on_each_member's_sign": {"agree": 2, "disagree": 0}, "on_each_pair's_order": {"agree": 1, "disagree": 0}, "mean_difference": 0.415, "mean_absolute_difference_as_percent_of_the_mean_size": 89.2, "mean_absolute_difference_in_changes_between_members_as_percent_of_their_mean_size": 247.8}}}, {"quantity": "the adsorption energy, in eV", "methods_and_checks": ["Plane-wave PAW DFT on slabs in the DFT code, with no zero-point terms. A learned potential proposed the structures, r²SCAN+rVV10 converged them, and any other method is a single point on those. This sort of step missed our check against measurements. Against 4 measured apparent activation energies, of silanes with silica's OH and of water with Al–CH₃, with zero-point terms added, r²SCAN+rVV10 was off by 0.27 eV on average (31% of their mean size), and too low in 2. On the same structures the error was 0.26 eV (30%) in HSE06-D3(BJ), 0.28 eV (33%) in rev-vdW-DF2, 0.48 eV (56%) in RPBE. Of 5 differences over 0.3 eV between those cases, r²SCAN+rVV10 had the right sign in 3, and was off by 0.45 eV (55%) on average. One reference was measured in supercritical CO₂, and one is our slope through two measured rates. No barrier of a metal precursor, or on a nitride, was checked. As a rough test of energies, one molecule's ligand exchanges in r²SCAN+rVV10 released this share of a whole cycle's measured heat, which includes the film's condensation: 72% for Al₂O₃. RPBE has no dispersion term, so can put a state that dispersion binds, as it does a large adsorbed molecule, far too high. The methods' agreement is therefore also counted without it."], "members": [{"member": "hydroxylated monoclinic HfO₂(-111), with 2.3 terminal OH and 2.3 bridging OH per nm²", "note": "Its own record lists a doubt.", "r²SCAN+rVV10": -1.28, "HSE06-D3(BJ)": -1.17, "rev-vdW-DF2": -1.1, "RPBE": -0.52, "ωB97M-V": -1.26}, {"member": "α-cristobalite SiO₂(101) with 4.9 single silanols per nm²", "note": "Its own record lists a doubt.", "r²SCAN+rVV10": -0.76, "HSE06-D3(BJ)": -0.75, "rev-vdW-DF2": -0.7, "RPBE": -0.36, "ωB97M-V": -0.68}], "agreement": {"margin": 0.03, "all methods but RPBE": {"on_each_member's_sign": {"agree": 2, "disagree": 0}, "on_each_pair's_order": {"agree": 1, "disagree": 0}}, "all methods": {"on_each_member's_sign": {"agree": 2, "disagree": 0}, "on_each_pair's_order": {"agree": 1, "disagree": 0}}, "HSE06-D3(BJ) against r²SCAN+rVV10": {"on_each_member's_sign": {"agree": 2, "disagree": 0}, "on_each_pair's_order": {"agree": 1, "disagree": 0}, "mean_difference": 0.06, "mean_absolute_difference_as_percent_of_the_mean_size": 5.9, "mean_absolute_difference_in_changes_between_members_as_percent_of_their_mean_size": 19.2}, "rev-vdW-DF2 against r²SCAN+rVV10": {"on_each_member's_sign": {"agree": 2, "disagree": 0}, "on_each_pair's_order": {"agree": 1, "disagree": 0}, "mean_difference": 0.12, "mean_absolute_difference_as_percent_of_the_mean_size": 11.8, "mean_absolute_difference_in_changes_between_members_as_percent_of_their_mean_size": 23.1}, "ωB97M-V against r²SCAN+rVV10": {"on_each_member's_sign": {"agree": 2, "disagree": 0}, "on_each_pair's_order": {"agree": 1, "disagree": 0}, "mean_difference": 0.05, "mean_absolute_difference_as_percent_of_the_mean_size": 4.9, "mean_absolute_difference_in_changes_between_members_as_percent_of_their_mean_size": 11.5}, "RPBE against r²SCAN+rVV10": {"on_each_member's_sign": {"agree": 2, "disagree": 0}, "on_each_pair's_order": {"agree": 1, "disagree": 0}, "mean_difference": 0.58, "mean_absolute_difference_as_percent_of_the_mean_size": 56.9, "mean_absolute_difference_in_changes_between_members_as_percent_of_their_mean_size": 69.2}}}, {"quantity": "the reaction energy, in eV", "methods_and_checks": ["Plane-wave PAW DFT on slabs in the DFT code, with no zero-point terms. A learned potential proposed the structures, r²SCAN+rVV10 converged them, and any other method is a single point on those. This sort of step missed our check against measurements. Against 4 measured apparent activation energies, of silanes with silica's OH and of water with Al–CH₃, with zero-point terms added, r²SCAN+rVV10 was off by 0.27 eV on average (31% of their mean size), and too low in 2. On the same structures the error was 0.26 eV (30%) in HSE06-D3(BJ), 0.28 eV (33%) in rev-vdW-DF2, 0.48 eV (56%) in RPBE. Of 5 differences over 0.3 eV between those cases, r²SCAN+rVV10 had the right sign in 3, and was off by 0.45 eV (55%) on average. One reference was measured in supercritical CO₂, and one is our slope through two measured rates. No barrier of a metal precursor, or on a nitride, was checked. As a rough test of energies, one molecule's ligand exchanges in r²SCAN+rVV10 released this share of a whole cycle's measured heat, which includes the film's condensation: 72% for Al₂O₃. RPBE has no dispersion term, so can put a state that dispersion binds, as it does a large adsorbed molecule, far too high. The methods' agreement is therefore also counted without it."], "members": [{"member": "hydroxylated monoclinic HfO₂(-111), with 2.3 terminal OH and 2.3 bridging OH per nm²", "note": "Its own record lists a doubt.", "r²SCAN+rVV10": -0.18, "HSE06-D3(BJ)": -0.21, "rev-vdW-DF2": -0.2, "RPBE": -0.58, "ωB97M-V": -0.15}, {"member": "α-cristobalite SiO₂(101) with 4.9 single silanols per nm²", "note": "Its own record lists a doubt.", "r²SCAN+rVV10": -0.07, "HSE06-D3(BJ)": -0.09, "rev-vdW-DF2": -0.07, "RPBE": -0.41, "ωB97M-V": -0.03}], "agreement": {"margin": 0.03, "all methods but RPBE": {"on_each_member's_sign": {"agree": 1, "disagree": 0, "too_close_to_tell": 1}, "on_each_pair's_order": {"agree": 1, "disagree": 0}}, "all methods": {"on_each_member's_sign": {"agree": 1, "disagree": 0, "too_close_to_tell": 1}, "on_each_pair's_order": {"agree": 1, "disagree": 0}}, "HSE06-D3(BJ) against r²SCAN+rVV10": {"on_each_member's_sign": {"agree": 2, "disagree": 0}, "on_each_pair's_order": {"agree": 1, "disagree": 0}, "mean_difference": -0.025, "mean_absolute_difference_as_percent_of_the_mean_size": 20.0, "mean_absolute_difference_in_changes_between_members_as_percent_of_their_mean_size": 9.1}, "rev-vdW-DF2 against r²SCAN+rVV10": {"on_each_member's_sign": {"agree": 2, "disagree": 0}, "on_each_pair's_order": {"agree": 1, "disagree": 0}, "mean_difference": -0.01, "mean_absolute_difference_as_percent_of_the_mean_size": 8.0, "mean_absolute_difference_in_changes_between_members_as_percent_of_their_mean_size": 18.2}, "ωB97M-V against r²SCAN+rVV10": {"on_each_member's_sign": {"agree": 1, "disagree": 0, "too_close_to_tell": 1}, "on_each_pair's_order": {"agree": 1, "disagree": 0}, "mean_difference": 0.035, "mean_absolute_difference_as_percent_of_the_mean_size": 28.0, "mean_absolute_difference_in_changes_between_members_as_percent_of_their_mean_size": 9.1}, "RPBE against r²SCAN+rVV10": {"on_each_member's_sign": {"agree": 2, "disagree": 0}, "on_each_pair's_order": {"agree": 1, "disagree": 0}, "mean_difference": -0.37, "mean_absolute_difference_as_percent_of_the_mean_size": 296.0, "mean_absolute_difference_in_changes_between_members_as_percent_of_their_mean_size": 54.5}}}]}